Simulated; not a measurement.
{"formula": "HgC4N2H4Br2", "space_group": "Imma", "property": "band gap", "method": {"name": "HSE06, without phonons or spin–orbit coupling, but for the values that name the coupling", "program": "dft", "known_error": "In our tests on 150 semiconductors to which it gave 1 to 4 eV, HSE06 missed the measured gap by 0.3 eV on average, and was up to about 1 eV too narrow in ionic ones."}, "notes": ["HSE06's band edges were sought on its k-mesh, at points where the ground state's bands lie at or near their edges, and where its own levels pointed to a narrower gap. So a place that symmetry doesn't fix is usually taken from those bands, and is only rough.", "The change that spin–orbit coupling makes to the gap is from HSE06 made self-consistent with it.", "Coordinates of k are in the reciprocal axes of the conventional cell.", "The remaining notes are on the crystal's structure and ground state.", "Another structure of this formula may hold other molecules, as an isomer does, and then isn't a form of the same compound."], "caution": "The crystal's structure or ground state is in some doubt; see the notes after the results.", "structure": {"cell": {"a": 7.326, "b": 7.582, "c": 13.137}, "sites": [["Hg", "4c", 0.25, 0.25, 0.25], ["C", "8i", 0.094, 0.25, 0.5934], ["C", "8i", 0.182, 0.25, 0.4995], ["N", "8i", 0.0898, 0.25, 0.4125], ["H", "8i", 0.1707, 0.25, 0.0078], ["H", "8i", 0.1723, 0.25, 0.6632], ["Br", "8h", 0, 0.0015, 0.1734]], "relaxed_in": "r²SCAN+rVV10", "starting_structure": "a measured one from the Crystallography Open Database"}, "values": {"band_gap_eV": 3.03, "gap_type": "indirect", "valence_top_at": "Γ", "conduction_bottom_at": "near k = (0.4, 0, 0)", "least_direct_gap_eV": 3.16, "least_direct_gap_at": "Γ", "band_gap_with_spin_orbit_eV": 2.99, "least_direct_gap_with_spin_orbit_eV": 3.13}, "ground_state": {"method": "r²SCAN+rVV10", "program": "dft", "energy_above_hull_meV_per_atom": 300, "band_gap_eV": 2.17, "band_gap_with_spin_orbit_eV": 2.13, "magnetic_order": "none"}, "notes_on_the_results": {"notes": ["The remaining notes are on the crystal's structure and ground state.", "Its volume ends 6% smaller than in the measured structure from which it began. The calculation leaves out thermal and zero-point expansion.", "The crystal's relaxation began in space group C2/c with 26 atoms in the primitive cell, and ended within 0.03 Å of the higher symmetry of space group Imma.", "Another structure of this formula, in space group C2/m, lies 50 meV per atom below the crystal."]}, "run_times": {"this_property": ["HSE06 single point with band energies, 2 runs (26 atoms): 11 s (12 k-points, bands at 1 k-point) and 24 s (36 k-points, bands at 6 k-points) on 16 vCPUs (AMD EPYC).", "HSE06+SOC single point with band energies (26 atoms, 12 k-points, bands at 1 k-point): 67 s on 16 vCPUs (AMD EPYC).", "Together these used 27 vCPU-minutes."]}}